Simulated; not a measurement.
{"formula": "BaTiO3", "space_group": "P6_3/mmc", "property": "point defect", "of": {"defect": "interstitial O"}, "method": {"name": "HSE06 supercell at one k-point, with the atoms held where r²SCAN left them after a search in PBEsol, and corrected for its size", "program": "VASP 6.6.1, with our DFT code for the band gap and the permittivities, and pydefect 0.10.1 for the correction"}, "notes": ["Only its likeliest places were calculated, so a lower one may have been missed. Only the nearest neighbours are listed, so longer bonds may be left out.", "In such a compound of Ti, HSE06's gap may be too wide as well as too narrow, and the levels' depths err with it.", "The remaining notes are on the crystal's structure and ground state.", "The crystal lies 8 meV per atom above another structure of this formula, a measured one (COD 9016624) in space group R3m.", "A real form can lie above another if it is made at high pressure or temperature. DFT can also misrank two forms, as r²SCAN puts rutile above anatase, and hcp Co above bcc.", "The gap in r²SCAN is typically 20 to 30% too narrow, by our tests."], "caution": "Some of these results are doubtful; see the notes after them.", "structure": {"cell": {"a": 5.727, "c": 13.954}, "sites": [["Ba", "2b", 0, 0, 0.25], ["Ba", "4f", "1/3", "2/3", 0.097], ["Ti", "2a", 0, 0, 0], ["Ti", "4f", "1/3", "2/3", 0.6537], ["O", "6h", 0.5179, 0.0358, 0.25], ["O", "12k", 0.1652, 0.3304, 0.5806]], "relaxed_in": "r²SCAN", "starting_structure": "a measured one from the Crystallography Open Database"}, "values": {"host_band_gap_eV": 3.32, "stable_charges": [0, -2], "further_charges_may_be_stable": true, "transition_levels": [{"charges": "0/-2", "above_valence_band_eV": 2.27, "below_conduction_band_eV": 1.04}]}, "ground_state": {"method": "r²SCAN", "program": "our DFT code", "energy_above_hull_meV_per_atom": 8, "magnetic_order": "none"}, "notes_on_the_results": {"notes": ["The perfect crystal gains by a distortion that a defect or a carrier set off in another calculation, so it is probably unstable at 0 K, and these numbers are for the undistorted form.", "Charges from 0 to −2 were calculated, in a supercell of 90 atoms whose images lie 9.9 Å apart. There, at one mean-value k-point, away from Γ, VASP relaxed nine defect structures with PBEsol, and then, with r²SCAN, the best at each charge that the defect held. A relaxation stops, often at its first step in the second functional, once it is predicted to gain under 4 meV more in the first or 8 meV in the second, and that gain is counted. One that runs out of steps may have up to 50 meV left. The size correction (after Kumagai and Oba) uses a static permittivity taken as 121 to over 200 by axis. In our DFT code's perturbation theory with r²SCAN a polar vibration is imaginary, at 123i cm⁻¹, so the crystal has no static permittivity of its own, and that vibration is taken as real and very soft.", "VASP then ran HSE06 on four of the defect's structures and on the perfect cell, with the atoms held. Those are the states that were stable in r²SCAN or might become so, and the hybrid hasn't tested any other charge. The valence-band top is the perfect cell's highest level, moved by r²SCAN's step from its k-point to the true top, and the gap of 3.3 eV is HSE06's by our DFT code.", "As the Fermi level rises through the gap, the defect's charge goes from 0 to −2. (0/−2) lies 2.27 eV above the valence-band top and 1.04 eV below the conduction-band bottom. It takes more than one electron at once (negative U), and there the charge −1 lies 0.66 eV higher. No positive state was found to be stable in the gap.", "Counting from the valence-band top, the study from r²SCAN's energies, in the same gap, has (0/−2) at 2.19 eV.", "At a charge of −2, it has 2 Ti at 1.92 to 1.97 Å, 1 O at 2.16 Å and 2 Ba at 2.51 Å, and one O atom has moved 1.0 Å away from it. At a charge of 0, it has 1 O at 1.46 Å.", "At a charge of 0, HSE06 leaves a force of 1.1 eV/Å, net of any in the perfect cell, on an atom, so that state might gain up to some tenths of an eV by relaxing.", "No run was made at a positive charge, since the search stops where PBEsol shows no level of the defect's own for more holes, so such a state isn't ruled out."], "on_the_method": {"known_error": "This sort of defect wasn't checked systematically, but donors' levels deeper than 0.1 eV were 0.3 eV from measured ones on average, and anion vacancies' 0.5 eV."}}, "run_times": {"this_property": ["Our DFT code, r²SCAN single point (30 atoms, 32 k-points): 21 s on 4 vCPUs (Intel Xeon Platinum 8488C).", "Our DFT code, HSE06 single point (30 atoms, 32 k-points): 66 s on 16 vCPUs (AMD EPYC).", "Our DFT code, r²SCAN single point with band energies (30 atoms, 75 k-points, bands at 4 k-points): 23 s on 4 vCPUs (Intel Xeon 6975P-C).", "Our DFT code, r²SCAN DFPT Γ-point phonons, permittivity and Born charges with their ground state (30 atoms, 50 k-points, further k-points of its own for the field's response): 1.8 min on 16 vCPUs (AMD EPYC).", "pydefect, finite-size charge corrections, 16 runs: 2 to 6 s each on 4 vCPUs, summing to 52 s.", "Its runs, timed or not, include those on the perfect crystal, and the semilocal search for the defect's structures."]}}